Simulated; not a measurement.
{"formula": "La2IrCu3Ga4", "space_group": "P-4m2", "property": "Mössbauer parameters", "of": {"nucleus": "193Ir"}, "method": {"name": "r²SCAN", "program": "dft", "known_error": "These runs use's own PAW data, which differ from the ground state's."}, "notes": ["Spin–orbit coupling is left out, which can move the gradients at and beside Ir. In our tests it moved some heavy elements' by next to nothing, and Bi's in Bi₂Se₃ by over half."], "structure": {"cell": {"a": 4.259, "c": 10.158}, "sites": [["La", "2g", 0, 0.5, 0.2497], ["Ir", "1a", 0, 0, 0], ["Cu", "1b", 0.5, 0.5, 0], ["Cu", "2g", 0, 0.5, 0.6287], ["Ga", "1c", 0.5, 0.5, 0.5], ["Ga", "1d", 0, 0, 0.5], ["Ga", "2g", 0, 0.5, 0.8732]], "relaxed_in": "r²SCAN", "starting_structure": "a calculated one from the Alexandria database"}, "values": {"sites": {"Ir": {"isomer_shift_mm_per_s": 0.61, "quadrupole_splitting_mm_per_s": -0.31, "Vzz_1e21_V_per_m2": -2.04, "asymmetry": 0, "Vzz_axis": "along c"}}}, "ground_state": {"method": "r²SCAN", "program": "dft", "energy_above_hull_meV_per_atom": 35, "magnetic_order": "none"}, "notes_on_the_results": {"notes": ["The parameters are for atoms at rest. Velocities are for the γ ray of 73 keV. The splitting has the sign of eQVzz, for the ground level's tabulated quadrupole moment Q of +751 mb (Stone, IAEA, INDC(NDS)-0833, 2021).", "At Ir, a coarser mesh of k-points changes the quadrupole splitting by 0.03 mm/s.", "By Löwdin's projections in the DFT code, Ir's d orbitals hold 8.12 electrons, and dxy + dx²−y² − (dxz + dyz)/2 − dz² is −0.12, with z along the axis of Vzz. These counts move charge from anions to cations, so they compare only between sites with like neighbours, and to about 0.03 electron. A positive imbalance makes Vzz more positive, but uneven p orbitals, which aren't counted, often outweigh it.", "The isomer shift is against Ir metal, from the density at the nucleus by a straight line that is fitted to the measured shifts of 7 sites. So few sites make the known error itself unsure, and five of them are complex ions, which we calculated in salts of our own choice."]}, "run_times": {"this_property": ["r²SCAN single point with electric field gradients (10 atoms, 2,250 k-points): 73 s on 4 vCPUs (Intel Xeon).", "r²SCAN single point with electric field gradients on a coarser k-mesh as a check (10 atoms, 968 k-points): 1.8 min on 4 vCPUs (Intel Xeon).", "r²SCAN single point (10 atoms, 486 k-points): 60 s on 4 vCPUs (AMD EPYC).", "Together these used 16 vCPU-minutes."]}}